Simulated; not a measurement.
{"formula": "CuP4I", "space_group": "P2_1", "property": "Bader charges", "method": {"name": "r²SCAN, with Bader's analysis of the density", "program": "our DFT code", "known_error": "In our tests on over 100 crystals, our DFT code's and VASP's mean charges of an element differed by 0.01 e in the median, and by about 0.3 e at most, in perchlorates, where our DFT code's match a calculation with all the electrons."}, "notes": ["Sites are numbered by element in the order of the structure's list, and are given only where an element's atoms differ by 0.05 e or more.", "A Bader charge is not an oxidation state: in a salt it's usually smaller, and in an alloy it also counts how the atoms share the space.", "Our own script averages the atoms' charges, and gives any maximum of the density on a bond between two like atoms of a non-metal or metalloid to those atoms.", "The values leave out spin–orbit coupling.", "The remaining notes are on the crystal's structure and ground state.", "r²SCAN binds monovalent Cu in halides too weakly against divalent Cu and the metal, by 0.3 to 0.5 eV for each Cu atom in our tests against measurement. So it makes the real CuCl, CuBr and CuI unstable, and halides with less Cu too stable.", "r²SCAN puts Cu's and Ag's filled d levels too high, so such a compound's gap is typically 0.6 to 1.1 eV too narrow, and can close."], "values": {"mean_charges_e": {"Cu": 0.39, "P": 0.01, "I": -0.43}, "charges_of_unlike_sites_e": {"P1": 0.07, "P2": 0.0, "P3": 0.01, "P4": 0.08, "P5": -0.05, "P6": -0.06, "P7": 0.06, "P8": 0.08, "P9": -0.06, "P10": -0.05, "P11": -0.03, "P12": -0.01, "P13": 0.01, "P14": 0.03, "P15": -0.04, "P16": -0.05, "P17": 0.05, "P18": 0.05, "P19": 0.03, "P20": 0.03, "P21": 0.03, "P22": 0.02, "P23": 0.01, "P24": 0.01, "I1": -0.42, "I2": -0.41, "I3": -0.46, "I4": -0.42, "I5": -0.41, "I6": -0.44}, "mean_basin_volumes_Å3": {"Cu": 15.8, "P": 20.3, "I": 43.7}}, "structure": {"cell": {"a": 9.791, "b": 13.952, "c": 13.094, "beta": 108.97}, "sites": [["Cu", "2a", 0.0086, 0, 0.4259], ["Cu", "2a", 0.0974, 0.7096, 0.4395], ["Cu", "2a", 0.2067, 0.1564, 0.2117], ["Cu", "2a", 0.208, 0.882, 0.1446], ["Cu", "2a", 0.2121, 0.4327, 0.3509], ["Cu", "2a", 0.2123, 0.6064, 0.0109], ["P", "2a", 0.2329, 0.0585, 0.9439], ["P", "2a", 0.2333, 0.9844, 0.4303], ["P", "2a", 0.304, 0.7556, 0.4236], ["P", "2a", 0.3079, 0.2845, 0.9883], ["P", "2a", 0.306, 0.8862, 0.3262], ["P", "2a", 0.3154, 0.153, 0.0846], ["P", "2a", 0.3203, 0.8492, 0.8824], ["P", "2a", 0.3252, 0.1905, 0.5314], ["P", "2a", 0.3322, 0.9301, 0.0362], ["P", "2a", 0.3326, 0.111, 0.3815], ["P", "2a", 0.3492, 0.7009, 0.9462], ["P", "2a", 0.352, 0.3387, 0.4811], ["P", "2a", 0.386, 0.0881, 0.8502], ["P", "2a", 0.386, 0.9528, 0.598], ["P", "2a", 0.4088, 0.5276, 0.3986], ["P", "2a", 0.4088, 0.511, 0.0561], ["P", "2a", 0.4331, 0.4753, 0.8986], ["P", "2a", 0.4364, 0.5622, 0.5695], ["P", "2a", 0.449, 0.6236, 0.8361], ["P", "2a", 0.4524, 0.6734, 0.3516], ["P", "2a", 0.4582, 0.4141, 0.6403], ["P", "2a", 0.4576, 0.3665, 0.128], ["P", "2a", 0.4662, 0.2354, 0.9093], ["P", "2a", 0.4659, 0.8054, 0.5777], ["I", "2a", 0.003, 0.0195, 0.1324], ["I", "2a", 0.0021, 0.0314, 0.6288], ["I", "2a", 0.0943, 0.6744, 0.6373], ["I", "2a", 0.1046, 0.3337, 0.1777], ["I", "2a", 0.1037, 0.7078, 0.1281], ["I", "2a", 0.1077, 0.3342, 0.6524]], "relaxed_in": "r²SCAN", "starting_structure": "a calculated one from the Materials Project"}, "ground_state": {"method": "r²SCAN", "program": "our DFT code", "energy_above_hull_meV_per_atom": 11, "magnetic_order": "none"}, "run_times": {"this_property": ["Our DFT code, r²SCAN single point with Bader charges (72 atoms, 24 k-points): 4.8 min on 16 vCPUs (Intel Xeon)."]}}